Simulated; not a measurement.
{"formula": "HoMoB4", "space_group": "Pbam", "property": "elastic stiffness", "method": {"name": "r²SCAN, from the stresses under strains of about 1% with the atoms relaxed, at 0 K", "program": "our DFT code", "known_error": "In our tests of r²SCAN on semiconductors and insulators without moments, the bulk modulus was typically 6% from the measured one (167 crystals), and the shear modulus 4%, mostly too high (57)."}, "notes": ["The constants are the independent ones, in Voigt's notation, with x along a and y in the plane of a and b.", "The first three moduli are a polycrystal's, as Hill's means of Reuss's and Voigt's bounds, and they give the sound speeds and the Debye temperature. The hydrostatic bulk modulus is a single crystal's, in the limit of zero pressure. The minimum conductivity is Cahill's estimate of what vibrations alone would carry in the same solid fully disordered, at high temperature, and isn't the crystal's.", "An elastically stable crystal can still have unstable vibrations.", "With 4f held in the core, any softening from those electrons' order or their response to a strain is left out. In our tests on 19 such crystals of trivalent lanthanides, eight of them elements, the bulk modulus was typically 4% from the measured one.", "The remaining notes are on the crystal's structure and ground state.", "Ho is calculated as trivalent, with its 4f electrons held in the core, so their moment and levels are left out. Its PAW file is pslibrary's, regenerated with an added f projector that was set by agreement with VASP.", "In an intermetallic compound, boride, carbide or silicide of a transition metal, the gap in r²SCAN can be too wide as well as too narrow."], "structure": {"cell": {"a": 6.003, "b": 11.597, "c": 3.609}, "sites": [["Ho", "4g", 0.1274, 0.1494, 0], ["Mo", "4g", 0.129, 0.4168, 0], ["B", "4h", 0.0238, 0.6937, 0.5], ["B", "4h", 0.1142, 0.5476, 0.5], ["B", "4h", 0.1333, 0.9682, 0.5], ["B", "4h", 0.2132, 0.8139, 0.5]], "relaxed_in": "r²SCAN", "starting_structure": "a calculated one from the Materials Project"}, "values": {"bulk_modulus_GPa": 225, "shear_modulus_GPa": 202, "young_modulus_GPa": 467, "poisson_ratio": 0.15, "elastically_stable": true, "elastic_constants_GPa": {"C11": 499, "C12": 89.1, "C13": 103, "C22": 494, "C23": 112, "C33": 430, "C44": 213, "C55": 210, "C66": 219}, "density_g_per_cm3": 8.04, "hydrostatic_bulk_modulus_GPa": 225, "bulk_modulus_bounds_GPa": [225, 226], "shear_modulus_bounds_GPa": [201, 203], "universal_anisotropy_index": 0.05, "bulk_over_shear_modulus": 1.11, "young_moduli_along_x_y_z_GPa": [466, 457, 390], "linear_compressibilities_along_x_y_z_per_TPa": [1.42, 1.4, 1.62], "longitudinal_sound_speed_km_per_s": 7.85, "transverse_sound_speed_km_per_s": 5.02, "mean_sound_speed_km_per_s": 5.51, "debye_temperature_K": 750, "minimum_lattice_thermal_conductivity_W_per_m_K": 2.1}, "ground_state": {"method": "r²SCAN", "program": "our DFT code", "energy_above_hull_meV_per_atom": 0, "magnetic_order_without_4f_moments": "none"}, "run_times": {"this_property": ["Our DFT code, r²SCAN relaxation in a fixed cell for the elastic constants, 6 runs (24 atoms, 1,254 k-points): from 2.9 min (5 steps) to 5.3 min (6 steps) on 16 vCPUs (AMD EPYC), summing to 24 min."]}}